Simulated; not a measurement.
{"formula": "DyAg2In", "space_group": "Fm-3m", "property": "phonon spectrum", "method": {"name": "harmonic phonons by finite displacements in r²SCAN", "program": "Our DFT code for the forces and phonopy 4.13 for the interpolation, with our own scripts for the force constants and sums", "known_error": "In our tests on crystals that r²SCAN makes metals without moments, the entropy at 298 K was typically 2% from the measured one and at worst 13% too low (13 crystals), the highest optical frequency at Γ, without any longitudinal shift, typically 4% and at worst 14% (14), and the zone's boundary wasn't tested."}, "notes": ["The force constants are from frozen waves at 6 distinct wavevectors, on a superlattice that is at least 13 Å across.", "The electrons are smeared by 0.15 eV, which weakens any anomaly that comes from the Fermi surface.", "The sums over the modes are given whether or not the crystal survives to each temperature, and leave out anharmonicity, thermal expansion and the electrons' part.", "The sums also lack the part of the 4f electrons that are held in the core.", "The k-points can move a metal's low modes far: in our tests a denser mesh raised one by half in one metal, and made a large imaginary one real in another.", "An instability that the Fermi surface causes between the calculated wavevectors could be missed, as could a weak one to a uniform strain.", "The Debye temperature is that of a Debye spectrum with the same mean frequency, and can lie far from the usual one, which rests on the sound waves.", "The dispersion's lines are in the reciprocal axes of the conventional cell, and run from Γ up to the wave that doubles the primitive cell. A point with * is interpolated, which is least sure for the lowest branches, and can make a real mode imaginary.", "Our tests of these vibrations against measurement had no crystal with a partly filled 4f shell in the core.", "The remaining notes are on the crystal's structure and ground state.", "Dy is calculated as trivalent, with its 4f electrons held in the core, so their moment and levels are left out. Its PAW file is pslibrary's, regenerated with an added f projector that was set by agreement with VASP."], "structure": {"cell": {"a": 6.93}, "sites": [["Dy", "4a", 0, 0, 0], ["Ag", "8c", 0.25, 0.25, 0.25], ["In", "4b", 0.5, 0.5, 0.5]], "relaxed_in": "r²SCAN", "starting_structure": "a measured one from the Crystallography Open Database"}, "values": {"has_imaginary_modes": false, "highest_frequency_cm-1": 147, "optical_frequencies_at_gamma_cm-1": [92, 92, 92, 112, 112, 112, 129, 129, 129], "frequencies_at_zone_boundary_cm-1": {"X": [25, 25, 87, 90, 92, 92, 96, 96, 96, 123, 147, 147], "L": [50, 50, 67, 67, 67, 78, 119, 121, 121, 128, 132, 132]}, "dispersion_cm-1": {"(ζ, 0, 0)": {"ζ = 0": [0, 0, 0, 92, 92, 92, 112, 112, 112, 129, 129, 129], "ζ = 1/4*": [25, 25, 39, 81, 81, 93, 110, 115, 115, 127, 132, 132], "ζ = 1/2": [41, 41, 67, 67, 70, 92, 101, 114, 114, 124, 138, 138], "ζ = 3/4*": [32, 32, 78, 78, 89, 89, 93, 107, 107, 124, 144, 144], "ζ = 1": [25, 25, 87, 90, 92, 92, 96, 96, 96, 123, 147, 147]}, "(ζ, ζ, 0)": {"ζ = 0": [0, 0, 0, 92, 92, 92, 112, 112, 112, 129, 129, 129], "ζ = 1/4*": [22, 35, 58, 74, 76, 93, 111, 114, 116, 129, 130, 133], "ζ = 1/2": [32, 49, 53, 76, 92, 92, 107, 108, 113, 130, 135, 137], "ζ = 3/4*": [30, 49, 70, 71, 88, 91, 96, 99, 118, 131, 139, 142], "ζ = 1": [25, 25, 87, 90, 92, 92, 96, 96, 96, 123, 147, 147]}, "(ζ, ζ, ζ)": {"ζ = 0": [0, 0, 0, 92, 92, 92, 112, 112, 112, 129, 129, 129], "ζ = 1/8*": [17, 17, 39, 81, 88, 88, 113, 113, 115, 129, 130, 130], "ζ = 1/4*": [32, 32, 61, 80, 81, 81, 109, 117, 117, 131, 131, 131], "ζ = 3/8*": [44, 44, 59, 72, 72, 91, 107, 120, 120, 131, 132, 132], "ζ = 1/2": [50, 50, 67, 67, 67, 78, 119, 121, 121, 128, 132, 132]}}, "density_of_states": {"bin_width_cm-1": 10, "percent_of_modes": [0, 0, 1, 7, 8, 5, 4, 8, 11, 9, 9, 10, 6, 17, 4]}, "mean_frequency_cm-1": 93, "mean_frequency_by_element_cm-1": {"Dy": 100, "Ag": 86, "In": 102}, "debye_temperature_of_the_mean_frequency_K": 179, "widest_gap_cm-1": 0, "zero_point_energy_meV_per_atom": 17.4, "vibrational_free_energy_meV_per_atom": {"50 K": 16, "100 K": 8, "200 K": -24, "298 K": -67, "600 K": -245, "1000 K": -540}, "vibrational_entropy_J_per_K_mol_atoms": {"50 K": 9.1, "100 K": 21.6, "200 K": 37.5, "298 K": 47.1, "600 K": 64.4, "1000 K": 77.1}, "isochoric_heat_capacity_J_per_K_mol_atoms": {"50 K": 14.3, "100 K": 21.2, "200 K": 23.9, "298 K": 24.5, "600 K": 24.8, "1000 K": 24.9}, "isochoric_specific_heat_at_298_K_J_per_g_K": 0.199, "mean_on_site_force_constant_N_per_m": {"Dy": 110, "Ag": 54, "In": 75}, "rms_displacement_along_one_axis_at_298_K_Å": {"Dy": 0.102, "Ag": 0.128, "In": 0.099}, "rms_displacement_along_one_axis_at_0_K_Å": {"Dy": 0.037, "Ag": 0.047, "In": 0.04}}, "ground_state": {"method": "r²SCAN", "program": "our DFT code", "energy_above_hull_meV_per_atom": 0, "magnetic_order_without_4f_moments": "none"}, "notes_on_the_results": {"notes": ["The zone's boundary is listed only where a wave doubles the cell. The softest mode there has 65% of its kinetic energy on Ag and 26% on Dy, and moves the atoms mostly across the wavevector. Ag moves furthest.", "The spectrum has no gap wider than 6 cm⁻¹."]}, "run_times": {"this_property": ["Our DFT code, r²SCAN single point (4 atoms, 12×12×12 k-mesh): 13 s on 4 vCPUs (Intel Xeon).", "Our DFT code, r²SCAN single point, 11 runs: from 50 s (4 atoms, 12×12×12 k-mesh) to 3.4 min (16 atoms, 432 k-points) on 16 vCPUs (Intel Xeon), summing to 22 min.", "phonopy, phonon spectrum and thermal properties from given force constants (4 atoms): 2 s on 4 vCPUs (Intel Xeon).", "phonopy, phonon density of states from given force constants (4 atoms): 2 s on 4 vCPUs (Intel Xeon).", "phonopy, phonon dispersion from given force constants (4 atoms): 2 s on 4 vCPUs (Intel Xeon).", "Together these used 5.9 vCPU-hours."]}}